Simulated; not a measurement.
{"formula": "Bi2Te2Cl", "space_group": "C2/m", "property": "relaxed structure and formation energy", "method": {"name": "r²SCAN+rVV10", "program": "dft"}, "notes": ["DFT took every step of the relaxation. No distortion of lower symmetry was looked for, except any that an order of spins or orbitals brings, so the crystal may be unstable against one.", "The hull is built from a list of measured and predicted phases of these elements, in the same method. Most of those were relaxed by a learned potential and then loosely by DFT, which in a few left the potential's cell as it was.", "Without spin–orbit coupling, which lowers free atoms of Tl, Pb, Bi and Po, the cohesive energy is too high.", "The states at the Fermi level are averaged over about 0.1 eV.", "The formation energy is relative to rhombohedral Bi, trigonal Te and Cl₂ molecules.", "Our list of phases has no other structure of this formula, so none was compared."], "structure": {"cell": {"a": 13.738, "b": 4.239, "c": 6.599, "beta": 114.45}, "sites": [["Bi", "4i", 0.3244, 0, 0.8235], ["Te", "4i", 0.341, 0, 0.3499], ["Cl", "2a", 0, 0, 0]], "relaxed_in": "r²SCAN+rVV10", "before_relaxation": {"source": "a calculated one from the Alexandria database", "space_group": "P-1", "cell": {"a": 4.298, "b": 6.688, "c": 7.521, "alpha": 115.21, "beta": 106.04, "gamma": 90.84}, "sites": [["Bi", "2i", 0.3298, 0.8288, 0.6544], ["Te", "2i", 0.33, 0.3487, 0.6671], ["Cl", "1a", 0, 0, 0]]}}, "values": {"formation_energy_eV_per_atom": -0.433, "energy_above_hull_meV_per_atom": 90, "cohesive_energy_eV_per_atom": 2.72, "band_gap_eV": 0.0, "states_at_fermi_level_per_eV_per_atom": 0.18, "unenhanced_sommerfeld_coefficient_mJ_per_K2_per_mol_of_atoms": 0.43, "density_g_per_cm3": 6.73, "volume_Å3_per_atom": 34.98, "magnetic_order": "none", "formation_energy_with_spin_orbit_eV_per_atom": -0.405, "band_gap_with_spin_orbit_eV": 0.0, "states_at_fermi_level_with_spin_orbit_per_eV_per_atom": 0.23, "dimensions_of_bonding": 3, "is_polar": false, "nearest_neighbours_Å": {"Bi–Te": 2.97, "Bi–Cl": 3.06}, "neighbours": {"Bi": "4 Te (2 at 2.97, 1 at 3.23 and 1 at 3.39 Å) and 2 Cl at 3.06 Å [BiTe₄Cl₂ octahedron, uneven bonds, angles 84 to 96°]", "Te": "4 Bi (2 at 2.97, 1 at 3.23 and 1 at 3.39 Å)", "Cl": "4 Bi at 3.06 Å"}, "lowest_mixture_of_other_formulas": [{"formula": "BiTeCl", "space_group": "P6_3mc", "share_of_atoms": 0.6, "formation_energy_eV_per_atom": -0.718, "structure_is_from": "the Materials Project"}, {"formula": "Bi4Te3", "space_group": "R-3m", "share_of_atoms": 0.233, "formation_energy_eV_per_atom": -0.202, "structure_is_from": "the Materials Project"}, {"formula": "Bi2Te3", "space_group": "R-3m", "share_of_atoms": 0.167, "formation_energy_eV_per_atom": -0.268, "structure_is_from": "the Materials Project"}], "energy_above_that_mixture_meV_per_atom": 90}, "notes_on_the_results": {"notes": ["The values with spin–orbit coupling rest on a further run, with no atom moved. All the others leave it out. In our tests on four compounds of Pb, formation energies lay 0.12 eV per atom below measured enthalpies on average without the coupling, and 0.03 below with it. The coupling's change in the states at the Fermi level is only rough, above all near a band's edge, since its tetrahedra aren't corrected for the bands' curvature.", "The crystal's relaxation began in space group P-1 with 5 atoms in the primitive cell, and ended within 0.03 Å of the higher symmetry of space group C2/m.", "Through its 4 Te and 2 Cl, Bi shares edges with 7 Bi, and corners with 4 Bi (Bi–Cl/Te–Bi 173 to 180°).", "The strongest bonds, judged by their lengths, form a three-dimensional network, which would be layers without the Bi–Te bonds of 3.39 Å or more.", "No moments survive from a start with parallel spins."], "on_the_method": {"known_error": "On compounds with a large volume per atom in our tests, it missed measured formation enthalpies by 0.06 eV per atom and volumes by 1.7% on average. Its competing phases and elements may have used any of our builds. Put on one zero, their energies agreed within 0.13 meV per atom in nine of ten, but about one magnetic run in fifty ended in another state."}}, "run_times": {"relaxation_and_ground_state": ["The learned potential PET-MAD, first guess at the structure, which DFT may not use (5 atoms): 15 s on 4 vCPUs (AMD EPYC).", "r²SCAN+rVV10 single point, 4 runs (5 atoms): from 18 s (210 k-points, light settings) to 24 s (54 k-points, spin-polarised) on 4 vCPUs (Intel Xeon), summing to 84 s.", "r²SCAN+rVV10 single point, 2 runs (5 atoms, 210 k-points, spin-polarised, light settings): 10 to 11 s each on 16 vCPUs (Intel Xeon).", "r²SCAN+rVV10 relaxation, 7 runs (5 atoms): from 17 s (96 k-points, 10 steps) to 3.0 min (560 k-points, 21 steps) on 16 vCPUs (Intel Xeon), summing to 8.3 min.", "r²SCAN+rVV10 single point with band energies (5 atoms, 288 k-points, bands at 634 k-points): 14 s on 16 vCPUs (Intel Xeon).", "r²SCAN+rVV10 single point with density of states (5 atoms, 112 k-points, 896-point k-mesh for the density of states): 14 s on 16 vCPUs (Intel Xeon).", "r²SCAN+rVV10+SOC single point with density of states (5 atoms, 112 k-points, 896-point k-mesh for the density of states): 21 s on 16 vCPUs (AMD EPYC).", "Together these used 2.6 vCPU-hours."]}}